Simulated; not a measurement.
{"formula": "LiC2O2", "space_group": "C2/m", "property": "point defect", "of": {"defect": "Li vacancy"}, "method": {"name": "r²SCAN supercell at one k-point, searched from several starting structures in PBEsol, corrected for its size, and set against HSE06's band edges", "program": "VASP 6.6.1, with our DFT code for the band edges and the permittivity, and pydefect 0.10.1 for the correction"}, "notes": ["Charges from +3 to −1 were calculated, in a supercell of 80 atoms whose images lie 9.5 Å apart. There, at one mean-value k-point, away from Γ, VASP relaxed 14 defect structures with PBEsol, and then, with r²SCAN, the best at each charge that the defect held. A relaxation stops, often at its first step in the second functional, once it is predicted to gain under 4 meV more in the first or 8 meV in the second, and that gain is counted. One that runs out of steps may have up to 50 meV left. The size correction (after Kumagai and Oba) uses a static permittivity of 3.7 to 6.2 by axis.", "The remaining notes are on the crystal's structure and ground state.", "The gap in r²SCAN is typically 20 to 30% too narrow, by our tests."], "caution": "Some of these results are doubtful; see the notes after them.", "structure": {"cell": {"a": 7.126, "b": 9.53, "c": 3.294, "beta": 101.2}, "sites": [["Li", "4g", 0, 0.1459, 0], ["C", "4h", 0, 0.3914, 0.5], ["C", "4i", 0.3603, 0, 0.334], ["O", "4h", 0, 0.2597, 0.5], ["O", "4i", 0.1925, 0, 0.1342]], "relaxed_in": "r²SCAN", "starting_structure": "a calculated one from the Materials Project"}, "values": {"host_band_gap_eV": 3.7, "stable_charges": [0, -1], "further_charges_may_be_stable": true, "transition_levels": [{"charges": "0/-1", "above_valence_band_eV": null, "below_conduction_band_eV": null}], "formation_energy_with_fermi_level_at_valence_band_top_eV": {"0": null, "-1": 2.49}, "formation_energy_with_fermi_level_in_mid_gap_eV": 0.64, "growth_for_these_energies": {"favours_the_defect": "most", "chemical_potentials_from_elements_at_0_K_eV": {"Li": -3.0}, "in_equilibrium_with": ["the phases into which the crystal would decompose, in its place", "elemental C", "solid CO₂ from the Materials Project", "solid Li₂CO₃ from the Materials Project"]}}, "ground_state": {"method": "r²SCAN", "program": "our DFT code", "energy_above_hull_meV_per_atom": 294, "magnetic_order": "none"}, "notes_on_the_results": {"notes": ["Aligned by the mean electrostatic potential, HSE06's valence-band top lies 0.76 eV below r²SCAN's, and its conduction-band bottom 0.39 eV above r²SCAN's, whose gap is 2.55 eV with the supercell's settings. Unless it is said below, a deep level stays put while those edges move, so its depth changes by that edge's shift.", "The level (0/−1) isn't settled: at a charge of 0, the search for a trapped hole found only one that has at most a quarter of its orbital on any one atom, and whose depth this method can't give. Such a carrier can still be a small polaron that one atom shares with its neighbours. By r²SCAN or r²SCAN+rVV10, with the self-interaction taken out, most that we examined had over two thirds of their orbital on seven atoms. It isn't known whether the defect can turn positive.", "At a charge of −1, its 4 nearest O (at first 1.94 to 1.97 Å away) move by 0.1 to 0.3 Å outwards.", "These energies put the crystal 294 meV per atom above its competing phases of other formulas, so it is taken as level with them, which narrows the chemical potentials' range or fixes them.", "These further numbers aren't settled. A state at a charge of 0 isn't counted, since a carrier might trap itself more deeply. If it is counted, then by r²SCAN's own states, at +1, 0 and −1, (0/−1) lies 0.28 eV above the valence-band top. A carrier in a wide orbital is counted from its band edge there, and moves with it from r²SCAN to HSE06. The energy of a hole in a wide orbital depends on the cell. At its one k-point, the perfect crystal's highest filled level lies 0.27 eV below the valence-band top. At a charge of 0 the search for a trapped hole found one that is bound by 1.42 eV, but only 22% of it lies on its leading atom. The distortion that traps the hole costs 0.69 eV, so that its light would peak at 1.59 eV.", "The charge +1 would be stable if its energy weren't taken to move with the valence-band top from r²SCAN to HSE06. In our runs HSE06 gave about two thirds of such defects a positive charge, so any level near that band may be wrong, and +1 may be stable.", "These numbers aren't settled, and are only for information. With the Fermi level at the valence-band top, the formation energy came out at 2.24 eV or less at a charge of 0. A bound isn't a run's energy, but that of the next charge with a weakly bound carrier added.", "With the Fermi level at the valence-band top, the formation energy is 2.68 eV at a charge of +1. By these runs that charge is never stable, and in a larger cell the defect may not keep it.", "O₂ is taken as no richer than at 1000 K and 1 bar, and all else is at 0 K. With the Fermi level less than 1.21 eV below the conduction-band bottom its energy is below zero, so it would form until it had pushed the Fermi level back. No growth is in equilibrium with so unstable a crystal. Its own atoms' chemical potentials are on average 0.29 eV higher than those that are used, and one element's may be many times that, which would shift the formation energies, but not the levels.", "HSE06 often makes so wide a gap too narrow, by a few tenths of an eV or, in the widest, by over 2 eV, so levels may lie further from one edge or both than is given, and one just inside the true gap may be missed. The edges' error also passes into the formation energies of charged states, and of those with a shallow or localised carrier."], "on_the_method": {"known_error": "This sort of defect wasn't checked systematically, but donors' levels deeper than 0.1 eV were 0.4 eV from measured ones on average, and anion vacancies' 0.6 eV; formation energies were 0.5 eV off for Schottky and Frenkel pairs, nearly all in halides, and a like calculation of neutral oxygen vacancies was 0.8 eV off."}}, "run_times": {"this_property": ["Our DFT code, r²SCAN single point (10 atoms, 96 k-points): 6 s on 4 vCPUs (Intel Xeon).", "Our DFT code, HSE06 single point with band energies (10 atoms, 96 k-points, bands at 2 k-points): 62 s on 16 vCPUs (Intel Xeon).", "Our DFT code, r²SCAN single point with band energies (10 atoms, 175 k-points, bands at 4 k-points): 7 s on 4 vCPUs (Intel Xeon).", "Our DFT code, r²SCAN DFPT Γ-point phonons, permittivity and Born charges with their ground state (10 atoms, 144 k-points, further k-points of its own for the field's response): 14 s on 16 vCPUs (Intel Xeon).", "pydefect, finite-size charge corrections, 31 runs: 2 to 5 s each on 4 vCPUs, summing to 1.7 min.", "Its runs, timed or not, include those on the perfect crystal, and any on an element, but not those behind its hull of competing phases."]}}